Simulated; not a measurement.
{"formula": "C14H16Cl2N2O6", "space_group": "P-1", "property": "spin–orbit splittings at the band edges", "method": {"name": "r²SCAN with spin–orbit coupling", "program": "dft", "known_error": "In our tests on 11 semiconductors with no atom heavier than tellurium, r²SCAN's split-off energies were typically 5% under the measured ones (in Carrier and Wei, arXiv:cond-mat/0403409), while its gaps are usually too narrow, and its spin splittings have had only one test against measurement (Sakano et al., arXiv:1205.3005)."}, "notes": ["The bands, and so the gap, were made self-consistent with spin–orbit coupling, with no atom moved.", "The crystal has an inversion, which with time reversal keeps every level twofold, so no band's spins are split.", "Coordinates of k are in the reciprocal axes of the conventional cell."], "caution": "The crystal's structure or ground state is in some doubt; see the notes after the results.", "structure": {"cell": {"a": 4.944, "b": 7.064, "c": 11.762, "alpha": 108.36, "beta": 88.42, "gamma": 108.25}, "sites": [["C", "2i", 0.056, 0.3808, 0.2156], ["C", "2i", 0.0784, 0.9717, 0.3786], ["C", "2i", 0.0986, 0.3136, 0.0088], ["C", "2i", 0.2005, 0.8186, 0.9828], ["C", "2i", 0.2074, 0.1577, 0.5931], ["C", "2i", 0.2208, 0.7942, 0.8488], ["C", "2i", 0.2693, 0.1207, 0.469], ["H", "2i", -0.0295, 0.8192, 0.2053], ["H", "2i", 0.0168, 0.5265, 0.2672], ["H", "2i", 0.1676, 0.3357, 0.2763], ["H", "2i", 0.2366, 0.9409, 0.8327], ["H", "2i", 0.2365, 0.9802, 0.0412], ["H", "2i", 0.3487, 0.7605, 0.0185], ["H", "2i", 0.4076, 0.752, 0.8143], ["H", "2i", 0.4327, 0.5195, 0.13], ["O", "2i", 0.1315, 0.9335, 0.2659], ["O", "2i", 0.2074, 0.3275, 0.9131], ["O", "2i", 0.372, 0.2881, 0.6775], ["N", "2i", 0.231, 0.4147, 0.1177], ["Cl", "2i", 0.4033, 0.7321, 0.5606]], "relaxed_in": "r²SCAN+rVV10", "starting_structure": "a measured one from the Crystallography Open Database"}, "values": {"r²SCAN_gap_without_the_coupling_eV": 1.64, "r²SCAN_gap_with_the_coupling_eV": 1.64, "valence_top_at": "near k = (0.42, 0.21, 0.12)", "conduction_bottom_at": "near k = (0.5, −0.46, 0.42)", "valence_spin_splitting_meV": 0, "valence_spin_splitting_coefficient_α_eV_Å": 0, "conduction_spin_splitting_meV": 0, "conduction_spin_splitting_coefficient_α_eV_Å": 0}, "ground_state": {"method": "r²SCAN+rVV10", "program": "dft", "energy_above_hull_meV_per_atom": 245, "magnetic_order": "none"}, "notes_on_the_results": {"notes": ["Without the coupling, neither edge is a threefold level that lies clear of the other bands, so no split-off energy is given.", "The remaining notes are on the crystal's structure and ground state.", "Its volume ends 7% smaller than in the measured structure from which it began. The calculation leaves out thermal and zero-point expansion.", "In our tests on crystals of molecules, so narrow a gap in r²SCAN+rVV10 was typically 25 to 40% narrower than HSE06's, which may itself be too narrow."]}, "run_times": {"this_property": ["r²SCAN single point, 2 runs (40 atoms): 7 s (30 k-points) and 15 s (120 k-points) on 16 vCPUs (AMD EPYC).", "r²SCAN single point with band energies, 2 runs (40 atoms, 30 k-points): 22 s (bands at 131 k-points) and 24 s (bands at 68 k-points) on 16 vCPUs.", "r²SCAN+SOC single point with band energies (40 atoms, 30 k-points, with a search for the band edges over many further k-points): 49 s on 16 vCPUs (AMD EPYC).", "Together these used 31 vCPU-minutes."]}}